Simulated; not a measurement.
{"material": "amorphous In₇₉Sn₂₁ oxide", "family": "amorphous oxide semiconductors", "design": {"base": "In", "second": "Sn", "second_percent": 21, "third": null, "third_percent": 0, "fourth": null, "fourth_percent": 0}, "nominal_atomic_percent": {"In": 30.33, "O": 61.61, "Sn": 8.06}, "method": "The learned potential PET-MAD-S 1.6 cooled 6 melts of about 99 atoms (starting temperature 3500 to 4200 K) at 80 to 230 K/ps, with its pressure corrected to DFT's, to 45% of their starting temperature, and then to 300 K in a few ps. r²SCAN+rVV10 then relaxed each glass's atoms and volume at 0 K. Springs kept the hot anions from pairing. So fast a quench leaves more disorder than a real glass has, and the composition may really crystallise or unmix. VASP then calculated the cells in r²SCAN+rVV10 at one k-point, without spin. A cell counts as relaxed if no force is over 0.15 eV/Å. A learned potential proposes how the ions follow a strain or a field, and directions in which it slides are pinned. That can leave one cell's modulus a fifth too high. The moduli are Voigt's averages, an upper bound. Neighbours are counted within 1.32 times the cation's usual distance to its three nearest anions, and their means are over the cations. The mean bond length averages each kind of bond's median. The formation energy is from the elements' crystals and molecules, whose runs had their own cutoff and k-meshes, with no correction. The electrons' responses are plain r²SCAN's. ε∞ is from our DFT code, by perturbation theory on a 3×3×3 mesh, with the cells as VASP had relaxed them. The ions' part of κ is VASP's, with Born charges from a finite field at one k-point. The spectrum is VASP's, of independent electrons on a 3×3×3 mesh, with the empty bands raised by HSE06's shift. Tauc's line is fitted where α is 30,000 to 200,000 per cm, and no gap is given where it ends well below the cells' lowest transitions. The index is at 633 nm, from our DFT code's ε∞, with that spectrum's dispersion.", "check_against_measurements": {"summary": "Against measurements on dense films and bulk glasses of oxides and oxynitrides, this method's mean error, and its root-mean-square error in a change, were: density 1% low and 5% (45 cases); Young's modulus 18% low and 21% (29 cases); index 1% high and 3% (34 cases); dielectric constant κ 3% low and 37% (76 cases); Tauc gap 13% low and 23% (31 cases, and 1 with no value). Over amorphous materials of all sorts, they were 1% high and 2% for 50 bond lengths, and 1% high and 13% for 53 coordination numbers. No formation energy or thermal conductivity was compared. Those cases had ε∞ from VASP's finite field at one k-point, so the index and κ with our DFT code's ε∞ haven't been compared with measurements.", "properties": {"density": {"bar": "met", "least_change_taken_as_resolved": "12%"}, "Young's modulus": {"bar": "missed, with an error in a change of 21% (23% among films), against a bar of 11% and 64% for predicting no change", "least_change_taken_as_resolved": "26%"}, "refractive index": {"bar": "missed, with an error in a change of 4.1% among films, against a bar of 3.5% and 19% for predicting no change", "least_change_taken_as_resolved": "7%"}, "dielectric constant κ": {"bar": "missed, with an error in a change of 37% (45% among films), against a bar of 15% and 90% for predicting no change", "least_change_taken_as_resolved": "57%"}, "mean bond length": {"bar": "missed, with an error in a change of 2.7% among films, against a bar of 2% and 22% for predicting no change", "least_change_taken_as_resolved": "4%"}, "mean coordination number": {"bar": "missed, with an error in a change of 13% (15% among films), against a bar of 10% and 69% for predicting no change", "least_change_taken_as_resolved": "17%"}}}, "density_g_per_cm3": {"mean": 6.768, "standard_error": 0.045, "cells": 6}, "youngs_modulus_gpa": {"mean": 104.052, "standard_error": 4.775, "cells": 6}, "refractive_index": {"mean": 2.2, "standard_error": 0.009, "cells": 4}, "static_dielectric_constant": {"mean": 15.912, "standard_error": 0.572, "cells": 4}, "mean_coordination": {"mean": 5.667, "standard_error": 0.051, "cells": 6}, "mean_bond_length_angstrom": {"mean": 2.137, "standard_error": 0.003, "cells": 6}, "formation_energy_ev_per_atom": {"mean": -1.766, "standard_error": 0.007, "cells": 6}, "reuss_lower_bound_on_youngs_modulus_gpa": 91.383, "neighbours": {"In": {"O": {"number": 5.628, "median_distance_angstrom": 2.157}}, "O": {"In": {"number": 2.768, "median_distance_angstrom": 2.157}, "Sn": {"number": 0.762, "median_distance_angstrom": 2.066}}, "Sn": {"O": {"number": 5.812, "median_distance_angstrom": 2.066}}}, "notes_on_the_results": {"remarks": ["1 of the 6 melts showed Bragg peaks at first, and ended amorphous only when cooled again, faster.", "HSE06's highest filled and lowest empty levels at Γ, which may be a defect's, lie 2.01, 1.97, 1.75, 2.01 eV apart in the cells. It puts the six levels on each side of the gap 1.08 eV further apart, on average, than r²SCAN does.", "No Tauc gap is given, since the fitted line ends below the cells' lowest transitions.", "The cells' own indices are 2.218, 2.208, 2.174, 2.201, and those cells' mean density is 6.789 g/cm³.", "These cells' mean spectrum absorbs at the index's wavelength (α is about 1,000 cm⁻¹), so that figure is the real part."]}, "run_times": ["melt and quench on the learned potential PET-MAD-S 1.6, 3 runs (99 atoms): 3,208 to 3,982 s each on 16 vCPUs (AMD EPYC, Intel Xeon).", "r²SCAN response to a field in our DFT code, 4 runs (99 atoms): 31 to 34 s each on one H100."]}